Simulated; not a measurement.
{"formula": "SrLaAu2", "space_group": "P4/mmm", "property": "plasma frequency and Fermi velocity", "method": {"name": "r²SCAN", "program": "The DFT code and BoltzTraP2 26.3.1", "known_error": "In our tests on 28 metals, its plasma frequencies missed the measured ones by 13% in the median and were mostly too high, most of all in the magnets Fe and FeSn, at 1.7 and 2.6 times the measured."}, "notes": ["BoltzTraP2 interpolated the bands from 195 irreducible k-points. The sums over the Fermi surface are at 300 K, without spin–orbit coupling. The plasma frequency is Drude's, unscreened. All electrons are taken to have one mean free path λ, which isn't calculated. Correlations that make electrons heavier are left out."], "values": {"plasma_frequency_eV": 5.58, "rms_fermi_velocity_1e5_m_per_s": 6.4, "resistivity_times_mean_free_path_1e-16_ohm_m2": 10.7, "lowest_plasma_frequency_eV": 5.48, "highest_plasma_frequency_eV": 5.77, "resistivity_times_mean_free_path_along_best_axis_1e-16_ohm_m2": 10.1, "resistivity_times_mean_free_path_along_worst_axis_1e-16_ohm_m2": 11.0}, "structure": {"cell": {"a": 5.374, "c": 3.732}, "sites": [["Sr", "1a", 0, 0, 0], ["La", "1c", 0.5, 0.5, 0], ["Au", "2e", 0, 0.5, 0.5]], "relaxed_in": "r²SCAN", "starting_structure": "a calculated one from the Alexandria database"}, "ground_state": {"method": "r²SCAN", "program": "dft", "energy_above_hull_meV_per_atom": 56, "magnetic_order": "none"}, "notes_on_the_results": {"notes": ["The plasma frequency is 5.48 eV in the ab plane and 5.77 along c, with a root mean square of 5.58. On their own k-mesh, these sums have 0.78 states per eV and atom at the Fermi level.", "The resistivity times λ is 11.0 × 10⁻¹⁶ Ω m² in the ab plane and 10.1 along c, with a harmonic mean of 10.7.", "The remaining notes are on the crystal's structure and ground state.", "Another structure of this formula, one from Alexandria in space group Amm2, lies 32 meV per atom below the crystal."]}, "run_times": {"this_property": ["r²SCAN single point with band energies, 3 runs (4 atoms, 400 k-points): from 15 s (bands at 80 k-points) to 20 s (bands at 320 k-points) on 4 vCPUs (Intel Xeon), summing to 51 s.", "BoltzTraP2, band interpolation and Boltzmann transport, 2 runs (4 atoms, 4 bands): 6 s (80 irreducible k-points) and 8 s (195 irreducible k-points) on 4 vCPUs (AMD EPYC).", "Together these used 4.3 vCPU-minutes."]}}